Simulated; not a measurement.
{"fragment": "O2", "formula": "O2", "face": "HfSi(210)", "about": "Part of a network of reactions for the thermal atomic layer deposition of HfSi on itself. The slab was cut from the crystal at rev-vdW-DF2's lattice (a = 6.878, b = 3.778, c = 5.234 Å), and is 6.0 Å thick, with its lowest 42% of atoms held and Si outermost. In rev-vdW-DF2 it had the lowest surface energy of 39 endings of 9 low-index faces that aren't polar, each in its smallest cell, at chemical potentials midway between those of the film's equilibria with its two neighbouring solids. In rev-vdW-DF2's tests of this slab with Cl, CO and an adatom, a finer k-mesh than the energies' moved an energy of adsorption by up to 0.004 eV (0.2%), a wider cell (where the site was the same) by 0.009 eV (0.5%), and more held layers by 0.07 eV (4.1%), where the percentages are of those energies' mean size.", "method": "Plane-wave PAW DFT. rev-vdW-DF2 made the structures and vibrations, from starts that learned potentials proposed, and r²SCAN+rVV10, optB88-vdW and RPBE are single points on those structures. optB88-vdW is close kin to rev-vdW-DF2, so their agreement shows little, and RPBE has no dispersion, so it binds large fragments too weakly. A star marks what is adsorbed. Each fragment is alone in its cell on a clean face, where a film that grows is crowded and rough. Energies are electronic, with no zero-point energy unless they say so. The slab is Hf24Si24, with its lowest 20 atoms held, in a cell of 1.07 nm² by 20 Å, with a dipole correction. Its k-mesh is 2×2 shifted for structures and 3×3 for energies, which are extrapolated from a Gaussian smearing of 0.2 eV. Each energy had a search for lower electronic states. rev-vdW-DF2's also tested for a magnet, and the other methods have spin only where it found one. Free molecules and solids were relaxed in rev-vdW-DF2 too, in cells and meshes of their own, and each method has one cutoff for them and the slab. Atoms count as bonded within 1.22 times the sum of their covalent radii plus 0.1 Å, and hollows of different stacking aren't told apart. Wavenumbers are with the slab held still, so by the reduced mass the stretch of a bond to one of its atoms is too low, by up to about half where that atom is much the lighter.", "search": "The learned potential PET-MAD relaxed 40 starts, which were made by bringing the free molecule down onto the face, and as that could put its centre on the slab, 24 more that were docked. It then tried 16 changes to the lowest. Another learned potential relaxed 48 more starts. DFT relaxed 6 of the proposed structures. Its state came from none of those searches' starts, but from a second search or a saddle's descent.", "known_errors": ["Against 9 binding energies of H, O and small molecules on Ru, Rh and Ir, derived from measurements, the mean absolute error was 0.33 eV (29% of the mean size) in rev-vdW-DF2, 0.49 (43%) in r²SCAN+rVV10, 0.33 (29%) in optB88-vdW and 0.29 (25%) in RPBE. In rev-vdW-DF2, all of them were too strong. RPBE's error is mostly that of NH₃ and two alkanes, which it binds too weakly or not at all. In rev-vdW-DF2, 7 differences between them of over 0.2 eV (0.61 on average) were 25% off, and 100% had the right sign. So rev-vdW-DF2 missed our pass mark (0.2 eV and 25%, with differences under 50% off and 85% right in sign). Trends between faces are barely tested. No measured case had a halogen, a precursor or a large ligand, or was on Mo or a compound.", "A random 75 early fragments were searched again, about three times as hard and from another seed. In rev-vdW-DF2 that found a state over 0.1 eV lower (3% of a mean formation energy) in 6 of them, by at most 0.8 eV. The larger ones among them had had about 50 to 65 starts on PET-MAD, where later ones have 112."], "first_starts_that_became_something_else_on_PET-MAD": {"2 O*": 33}, "adsorption_energy_eV": {"reaction": "O2(g) → O2*", "unpaired_electrons_in_the_gas": 2, "rev-vdW-DF2": -2.95, "r²SCAN+rVV10": -2.81, "optB88-vdW": -3.05, "RPBE": -2.12, "range": "0.93 eV, 34% of their mean size (0.24 eV without RPBE)", "signs": "agree"}, "formation_energy_eV": {"reaction": "2 H2O(g) → O2* + 2 H2(g)", "rev-vdW-DF2": 1.9, "r²SCAN+rVV10": 2.16, "optB88-vdW": 1.72, "RPBE": 2.6, "range": "0.88 eV, 42% of their mean size (0.44 eV without RPBE)", "signs": "agree"}, "desorption": {"about": "Whole, by detailed balance with an ideal gas, assuming that every collision sticks with no barrier, on 15 sites a nm². It may react sooner. The adsorbate's atoms vibrate harmonically on a rigid slab, with imaginary modes and those under 50 cm⁻¹ raised to that, which understates the entropy of what is loosely bound.", "°C": [200, 300, 400], "rev-vdW-DF2_zero_point_change_on_adsorbing_eV": 0.02, "free_energy_of_adsorption_at_10_Pa_eV": {"rev-vdW-DF2": [-1.79, -1.55, -1.31], "r²SCAN+rVV10": [-1.65, -1.41, -1.17], "optB88-vdW": [-1.89, -1.65, -1.41], "RPBE": [-0.96, -0.73, -0.49]}, "log10_rate_constant_per_s": {"rev-vdW-DF2": [-14.9, -9.5, -5.8], "r²SCAN+rVV10": [-13.4, -8.3, -4.7], "optB88-vdW": [-15.9, -10.4, -6.5], "RPBE": [-6.1, -2.3, 0.4], "range": [9.8, 8.1, 6.9], "range_without_RPBE": [2.5, 2.1, 1.8]}}, "in_rev-vdW-DF2": {"bonded": "O to 1 Hf; O to 2 Hf", "bonds_to_the_slab_Å": {"O1–Hf(s)": [2.01], "O2–Hf(s)": [2.16, 2.23]}, "own_bonds_Å": {"O1–O2": 1.51}, "bader_charge_e": -1.27, "bader_charges_e": {"O1": -0.56, "O2": -0.71}, "work_function_eV": {"clean": 4.4, "with_it": 4.84}, "d_band_centre_of_the_bonded_atoms_when_clean_eV": 1.43, "largest_move_of_a_slab_atom_Å": 0.24, "wavenumbers_cm-1": "68 202 211 362 439 623", "poses_and_their_eV_above_it_on_the_structures_mesh": [["O to 1 Hf; O to 2 Hf", 0.0], ["O to 2 Hf; O to 1 Hf", 0.11], ["O to 1 Hf (×2)", 0.16], ["O to 1 Hf; O to 1 Si", 0.37]], "structure_Å": "O1 0.00 0.00 1.63; O2 -1.14 0.66 0.89; Hf(s) 0.75 0.25 -0.21; Hf(s) -2.38 -0.02 -0.74"}, "doubts": ["Some of these results are doubtful; see the notes after them."], "notes_on_the_results": {"doubts": ["In DFT 2 of its 6 starts didn't stay whole, and the lowest of those became 2 O*, so this minimum may be a high and short-lived one, whose energy is no guide to how strongly the face binds it."]}, "run_times": ["a search for a fragment's poses with the learned potential PET-MAD (50 atoms): 236 s on 16 vCPUs (AMD EPYC).", "relaxations with a learned potential, and not DFT (50 atoms): 5 s on one shared H100.", "rev-vdW-DF2 relaxation of a slab, 7 runs (48 to 50 atoms): 47 to 196 s each on 16 vCPUs (AMD EPYC, Intel Xeon).", "rev-vdW-DF2 single point on a slab, with a search for lower electronic states, 3 runs (48 to 50 atoms): 19 to 487 s each on 16 vCPUs (AMD EPYC, Intel Xeon).", "r²SCAN+rVV10 single point on a slab, with a search for lower electronic states, 2 runs (48 to 50 atoms): 78 to 219 s each on 16 vCPUs (AMD EPYC, Intel Xeon).", "optB88-vdW single point on a slab, with a search for lower electronic states, 2 runs (48 to 50 atoms): 35 to 36 s each on 16 vCPUs (AMD EPYC, Intel Xeon).", "RPBE single point on a slab, with a search for lower electronic states, 2 runs (48 to 50 atoms): 28 to 42 s each on 16 vCPUs (AMD EPYC, Intel Xeon).", "rev-vdW-DF2 force constants of an adsorbate by finite differences in the DFT code (50 atoms): 121 s on 16 vCPUs (AMD EPYC)."]}